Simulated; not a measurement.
{"formula": "Sc4CBi2N", "space_group": "P-3m1", "property": "Bader charges", "method": {"name": "r²SCAN, with Bader's analysis of the density", "program": "our DFT code", "known_error": "In our tests on over 100 crystals, our DFT code's and VASP's mean charges of an element differed by 0.01 e in the median, and by about 0.3 e at most, in perchlorates, where our DFT code's match a calculation with all the electrons."}, "notes": ["A Bader charge is not an oxidation state: in a salt it's usually smaller, and in an alloy it also counts how the atoms share the space.", "Our own script averages the atoms' charges, and gives any maximum of the density on a bond between two like atoms of a non-metal or metalloid to those atoms.", "Electrons between the atoms, as in an electride, count as an atom's unless the density has a maximum there.", "The values leave out spin–orbit coupling."], "structure": {"cell": {"a": 3.415, "c": 14.471}, "sites": [["Sc", "2d", "1/3", "2/3", 0.0815], ["Sc", "2d", "1/3", "2/3", 0.4219], ["C", "1a", 0, 0, 0], ["Bi", "2d", "1/3", "2/3", 0.7467], ["N", "1b", 0, 0, 0.5]], "relaxed_in": "r²SCAN", "starting_structure": "a calculated one from the Open Quantum Materials Database"}, "values": {"mean_charges_e": {"Sc": 1.59, "C": -2.3, "Bi": -0.97, "N": -2.11}, "mean_basin_volumes_Å3": {"Sc": 11.1, "C": 18.8, "Bi": 33.3, "N": 16.4}}, "ground_state": {"method": "r²SCAN", "program": "our DFT code", "energy_above_hull_meV_per_atom": 117, "magnetic_order": "none"}, "run_times": {"this_property": ["Our DFT code, r²SCAN single point with Bader charges (8 atoms, 900 k-points): 20 s on 4 vCPUs (AMD EPYC)."]}}